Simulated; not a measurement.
{"formula": "MgCd4Te5", "space_group": "R3m", "property": "point defect", "of": {"defect": "Cr on Mg's site"}, "method": {"name": "r²SCAN+rVV10 supercell at one k-point, searched from several starting structures in PBEsol, corrected for its size, and set against HSE06's band edges", "program": "VASP 6.6.1, with our DFT code for the band edges and the permittivity, and pydefect 0.10.1 for the correction", "known_error": "Twenty-nine levels of Ti to Cu, nearly all in tetrahedral semiconductors, were 0.2 eV from measured ones on average, but both in gaps of over 3.5 eV were 0.8 too high; formation energies were 0.5 eV off for Schottky and Frenkel pairs, nearly all in halides, and a like calculation of neutral oxygen vacancies was 0.8 eV off."}, "notes": ["Charges from +4 to −2 were calculated, in a supercell of 70 atoms whose images lie 12.2 Å apart. There, at one mean-value k-point, away from Γ, VASP relaxed 35 defect structures with PBEsol, and then, with r²SCAN+rVV10, the best at each charge that the defect held. A relaxation stops, often at its first step in the second functional, once it is predicted to gain under 4 meV more in the first or 8 meV in the second, and that gain is counted. One that runs out of steps may have up to 50 meV left. The size correction (after Kumagai and Oba) uses a static permittivity of 9.6 to 9.8 by axis.", "Where Cr has a partly filled d or f shell, its levels are less sure, since r²SCAN misplaces such a shell.", "Only the nearest neighbours are listed, so longer bonds may be left out.", "The remaining notes are on the crystal's structure and ground state.", "The gap in r²SCAN+rVV10 is typically 20 to 30% too narrow, by our tests.", "With spin–orbit coupling a gap in r²SCAN+rVV10 is usually too narrow, so it needn't be nearer the real one than the gap without."], "structure": {"cell": {"a": 4.601, "c": 56.287}, "sites": [["Mg", "3a", 0, 0, 0], ["Cd", "3a", 0, 0, 0.1998], ["Cd", "3a", 0, 0, 0.3991], ["Cd", "3a", 0, 0, 0.6001], ["Cd", "3a", 0, 0, 0.7995], ["Te", "3a", 0, 0, 0.1496], ["Te", "3a", 0, 0, 0.3488], ["Te", "3a", 0, 0, 0.5499], ["Te", "3a", 0, 0, 0.7493], ["Te", "3a", 0, 0, 0.9504]], "relaxed_in": "r²SCAN+rVV10", "starting_structure": "a calculated one from the Alexandria database"}, "values": {"host_band_gap_eV": 1.78, "stable_charges": [1, 0, -1], "transition_levels": [{"charges": "+1/0", "above_valence_band_eV": 0.34, "below_conduction_band_eV": 1.44}, {"charges": "0/-1", "above_valence_band_eV": 1.33, "below_conduction_band_eV": 0.45}], "formation_energy_with_fermi_level_at_valence_band_top_eV": {"+1": 0.58, "0": 0.92, "-1": 2.25}, "formation_energy_with_fermi_level_in_mid_gap_eV": 0.92, "growth_for_these_energies": {"favours_the_defect": "most", "chemical_potentials_from_elements_at_0_K_eV": {"Cr": 0.0, "Mg": -1.26}, "in_equilibrium_with": ["elemental Cr", "solid MgTe from the Materials Project", "solid Cr₃Te₄ from the Materials Project"]}, "unpaired_electrons": {"+1": 3, "0": 4, "-1": 5}, "capture_of_a_carrier": {"charge_before": -1, "captures": "hole", "zero_phonon_line_eV": 1.33, "relaxation_energy_eV": 0.15, "mean_phonon_energy_meV": 20, "huang_rhys_factor": 7.3, "classical_barrier_to_nonradiative_capture_eV": 2.41, "emission_peak_if_radiative_eV": 1.19, "emission_width_at_300_K_eV": 0.21}}, "ground_state": {"method": "r²SCAN+rVV10", "program": "our DFT code", "energy_above_hull_meV_per_atom": 1, "magnetic_order": "none"}, "notes_on_the_results": {"notes": ["Aligned by the mean electrostatic potential, HSE06's valence-band top lies 0.23 eV below r²SCAN+rVV10's, and its conduction-band bottom 0.16 eV above r²SCAN+rVV10's, whose gap is 1.39 eV with the supercell's settings. These values leave out spin–orbit coupling, which narrows the ground state's gap by 0.26 eV. Unless it is said below, a deep level stays put while those edges move, so its depth changes by that edge's shift.", "At a charge of +1, with three unpaired electrons and 86% of the atoms' spin on one Cr, it has 4 Te at 2.66 to 2.69 Å, where Mg had 4 Te at 2.79 Å. At a charge of 0, with four unpaired electrons and 94% of the atoms' spin on one Cr, it has 4 Te at 2.72 to 2.75 Å, where Mg had 4 Te at 2.79 Å. At a charge of −1, with five unpaired electrons and 95% of the atoms' spin on one Cr, it has 4 Te at 2.74 to 2.77 Å, where Mg had 4 Te at 2.79 Å.", "These energies put the crystal 1 meV per atom above its competing phases of other formulas, which is within the functional's error, so it is taken as level with them, which narrows the chemical potentials' range or fixes them.", "At a charge of −1 the defect can capture a hole from the valence-band top, which frees 1.33 eV. The atoms then move, by 3.7 amu^½ Å in mass-weighted distance, and give 0.15 eV to phonons, so the emission peaks at 1.19 eV. Of that relaxation, 0.05 eV is the correction for the cell's size, mostly for the ions' polarisation beyond it. The motion and its forces are only those within the cell. By the forces that set off that motion, the phonons' mean energy is 20 meV, and so the Huang–Rhys factor is 7.3. That makes the band 0.13 eV wide at half its height in the cold, and 0.21 eV at 300 K. The two states' parabolas cross 2.4 eV up, which is the classical barrier to capture without light. Any error in HSE06's gap passes into these energies. Stiff modes rule the phonons' mean energy, so the Huang–Rhys factor is a lower bound. This isn't the light of a transition within Cr's own d or f shells, which wasn't calculated. In our tests in GaN, this method's emission peaks were 0.15 to 0.9 eV too low."]}, "run_times": {"this_property": ["Our DFT code, r²SCAN single point, 2 runs (10 atoms): 10 s (25 k-points) and 19 s (128 k-points) on 4 vCPUs (AMD EPYC).", "Our DFT code, r²SCAN single point with band energies, 3 runs (10 atoms): from 15 s (25 k-points, bands at 7 k-points) to 30 s (64 k-points, bands at 4 k-points) on 4 vCPUs, summing to 71 s.", "Our DFT code, HSE06 single point (10 atoms, 49 k-points): 62 s on 16 vCPUs (AMD EPYC).", "Our DFT code, r²SCAN DFPT Γ-point phonons, permittivity and Born charges with their ground state (10 atoms, 100 k-points, further k-points of its own for the field's response): 2.1 min on 16 vCPUs (AMD EPYC).", "pydefect, finite-size charge corrections, 33 runs: 2 to 3 s each on 4 vCPUs (AMD EPYC), summing to 77 s.", "Its runs, timed or not, include those on the perfect crystal, and any on an element, but not those behind its hull of competing phases."]}}